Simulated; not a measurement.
{"formula": "MgCr2O6", "space_group": "Amm2", "property": "electronic permittivity and Born charges", "method": {"name": "HSE06 perturbation theory, with the ions held, on the structure from r²SCAN+U (U = 1 eV on Cr), in its magnetic order", "program": "dft", "known_error": "In our tests of HSE06 on 15 magnetic insulators, beside four in which it gave no value or didn't finish, the electronic permittivity was typically 6% from the measured one, and no crystal's mean error was much over 10%, except in two compounds of Eu, whose values were 20 and 51% too high."}, "notes": ["The indices and the reflectance, at normal incidence, hold well below the gap and above the vibrations, and the polarisability is by Clausius and Mossotti's relation. A single permittivity is a mean over directions, and the single index and the reflectance follow from the mean electronic permittivity. The principal indices are listed lowest first, and the birefringence is their spread.", "Tensors have x along a and y in the plane of a and b, and a Born tensor is that of the atom at its site's listed position, with a row for each direction of the field. An element's sites are numbered in the structure's order.", "The structure's stability wasn't tested in HSE06.", "The remaining notes are on the crystal's structure and ground state.", "In our tests on oxides, the gap in r²SCAN with a U missed measured ones by 0.5 eV on average, and was about as often too wide as too narrow.", "r²SCAN+U can choose the wrong magnetic order, or give one to a crystal that really has none."], "caution": "The crystal's structure or ground state is in some doubt; see the notes after the results.", "values": {"electronic_permittivity": 3.28, "refractive_index": 1.81, "principal_refractive_indices": [1.602, 1.734, 2.065], "birefringence": 0.463, "reflectance_below_the_gap": 0.083, "electronic_polarisability_Å3_per_formula_unit": 13.5, "electronic_permittivity_tensor": [[4.26, 0, 0], [0, 2.57, 0], [0, 0, 3.01]], "born_charges_e": [{"site": "Mg", "mean": 2.42, "tensor": [[1.73, 0, 0], [0, 3.08, 0], [0, 0, 2.44]]}, {"site": "Cr1", "mean": 3.32, "tensor": [[4.73, 0, 0], [0, 1.86, 0], [0, 0, 3.37]]}, {"site": "Cr2", "mean": 3.39, "tensor": [[5.91, 0, 0], [0, 1.7, 0], [0, 0, 2.54]]}, {"site": "O1", "mean": -1.53, "tensor": [[-0.5, 0, 0], [0, -0.54, 0], [0, 0, -3.54]]}, {"site": "O2", "mean": -0.81, "tensor": [[-0.4, 0, 0], [0, -0.26, 0], [0, 0, -1.78]]}, {"site": "O3", "mean": -1.7, "tensor": [[-2.87, 0.2, -1.04], [0.11, -1.46, -0.17], [-0.44, -0.15, -0.76]]}]}, "structure": {"cell": {"a": 5.06, "b": 5.399, "c": 9.589}, "sites": [["Mg", "2a", 0, 0, 0], ["Cr", "2a", 0, 0, 0.3749], ["Cr", "2b", 0.5, 0, 0.5066], ["O", "2a", 0, 0, 0.2071], ["O", "2b", 0.5, 0, 0.668], ["O", "8f", 0.2429, 0.2186, 0.4438]], "relaxed_in": "r²SCAN+U (U = 1 eV on Cr)", "starting_structure": "a calculated one from the Alexandria database"}, "ground_state": {"method": "r²SCAN+U", "program": "dft", "energy_above_hull_meV_per_atom": 84, "magnetic_order": "ferromagnetic", "kind_of_order_is_decided_in_this_method": false}, "notes_on_the_results": {"notes": ["The remaining notes are on the crystal's structure and ground state.", "The magnetic order is undecided, since the lowest states are too close to rank with confidence.", "The gap depends on the order: in r²SCAN+U and on the same k-points, another state, with opposed spins and no net moment, has a gap that is 0.15 eV wider."]}, "run_times": {"this_property": ["HSE06 single point (9 atoms, 36 k-points, spin-polarised): 56 s on 16 vCPUs (Intel Xeon).", "HSE06 DFPT permittivity and Born charges with their ground state (9 atoms, 36 k-points, further k-points of its own for the field's response, spin-polarised): 2.6 min on 16 vCPUs (Intel Xeon).", "Together these used 57 vCPU-minutes."]}}